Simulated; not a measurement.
{"series": "added HCl, on 4H-SiC(000-1), with one H on each top C atom", "what_changes": "the coverage", "about": "These values are gathered from the members' own records, and the series may have further members that aren't given here. A pair of members is compared in the methods that have both. The methods disagree on it if two put it in opposite orders, each by more than any stated margin, and it's otherwise too close to tell if one is within that margin. Signs are counted likewise. A percentage is null where the mean size is within the margin. Agreement between methods doesn't show that they're right.", "quantities": [{"quantity": "the mean energy of HCl(g) → HCl(surface, split or whole), in eV", "methods_and_checks": ["r²SCAN+rVV10, on the lowest structures that a search on learned potentials and DFT's relaxations found. A mean or a change counts from the starting surface. RPBE, rev-vdW-DF2 and HSE06 are single points on the r²SCAN+rVV10 structures and lattice, and of those only rev-vdW-DF2 has dispersion. The cell keeps the untreated lattice, so a modified layer can be strained. Energies have no zero-point, thermal or spin–orbit terms, and none is a barrier. Against measurements, r²SCAN+rVV10 overbound atoms on metals by a mean 12% of their bonds (28% for halogens), where RPBE erred by 5%, and its shifts of levels were off by 38%. Both missed our marks. No binding energy was checked on a semiconductor."], "members": [{"member": "1.0 per nm², or 1/12 for each (1×1) cell of the unreconstructed face", "note": "Back bonds broken in the cell: 1. Added atoms that lie beneath a neighbour: 0. Still whole: 0 of the 1 HCl.", "r²SCAN+rVV10": -0.54, "RPBE": -0.13, "rev-vdW-DF2": -0.46, "HSE06": -0.26}, {"member": "2.0 per nm², or 1/6 for each (1×1) cell of the unreconstructed face", "note": "Back bonds broken in the cell: 2. Added atoms that lie beneath a neighbour: 0. Still whole: 0 of the 2 HCl.", "r²SCAN+rVV10": -0.48, "RPBE": -0.06, "rev-vdW-DF2": -0.41, "HSE06": -0.2}, {"member": "3.1 per nm², or 1/4 for each (1×1) cell of the unreconstructed face", "note": "Back bonds broken in the cell: 3. Added atoms that lie beneath a neighbour: 0. Atoms other than H, N, O, S and halogens that lie over 1.2 Å from the starting places that they best match: 1 Si (up to 3.4 Å; 1 lifted by over 1.5 Å, and at most 2.8). Still whole: 0 of the 3 HCl.", "r²SCAN+rVV10": -0.74, "RPBE": -0.25, "rev-vdW-DF2": -0.64, "HSE06": -0.48}, {"member": "4.1 per nm², or 1/3 for each (1×1) cell of the unreconstructed face", "note": "Back bonds broken in the cell: 4. Added atoms that lie beneath a neighbour: 0. Atoms other than H, N, O, S and halogens that lie over 1.2 Å from the starting places that they best match: 2 Si (up to 3.5 Å; 1 lifted by over 1.5 Å, and at most 2.8). Still whole: 0 of the 4 HCl.", "r²SCAN+rVV10": -0.68, "RPBE": -0.21, "rev-vdW-DF2": -0.59, "HSE06": -0.41}, {"member": "6.1 per nm², or 1/2 for each (1×1) cell of the unreconstructed face", "note": "Back bonds broken in the cell: 6. Added atoms that lie beneath a neighbour: 1. Atoms other than H, N, O, S and halogens that lie over 1.2 Å from the starting places that they best match: 2 Si (up to 3.4 Å; 2 lifted by over 1.5 Å, and at most 2.8). Still whole: 0 of the 6 HCl.", "r²SCAN+rVV10": -0.67, "RPBE": -0.11, "rev-vdW-DF2": -0.57, "HSE06": -0.38}], "agreement": {"margin": 0.03, "all methods": {"on_each_member's_sign": {"agree": 5, "disagree": 0}, "on_each_pair's_order": {"agree": 8, "disagree": 0, "too_close_to_tell": 2}}, "RPBE against r²SCAN+rVV10": {"on_each_member's_sign": {"agree": 5, "disagree": 0}, "on_each_pair's_order": {"agree": 8, "disagree": 0, "too_close_to_tell": 2}, "mean_difference": 0.47, "mean_absolute_difference_as_percent_of_the_mean_size": 75.6, "mean_absolute_difference_in_changes_between_members_as_percent_of_their_mean_size": 56.1}, "rev-vdW-DF2 against r²SCAN+rVV10": {"on_each_member's_sign": {"agree": 5, "disagree": 0}, "on_each_pair's_order": {"agree": 9, "disagree": 0, "too_close_to_tell": 1}, "mean_difference": 0.088, "mean_absolute_difference_as_percent_of_the_mean_size": 14.1, "mean_absolute_difference_in_changes_between_members_as_percent_of_their_mean_size": 12.1}, "HSE06 against r²SCAN+rVV10": {"on_each_member's_sign": {"agree": 5, "disagree": 0}, "on_each_pair's_order": {"agree": 9, "disagree": 0, "too_close_to_tell": 1}, "mean_difference": 0.276, "mean_absolute_difference_as_percent_of_the_mean_size": 44.4, "mean_absolute_difference_in_changes_between_members_as_percent_of_their_mean_size": 10.6}}}, {"quantity": "the rise of the vacuum level over the slab's inside, in eV", "methods_and_checks": ["r²SCAN+rVV10, on the lowest structures that a search on learned potentials and DFT's relaxations found. A mean or a change counts from the starting surface. RPBE, rev-vdW-DF2 and HSE06 are single points on the r²SCAN+rVV10 structures and lattice, and of those only rev-vdW-DF2 has dispersion. The cell keeps the untreated lattice, so a modified layer can be strained. Energies have no zero-point, thermal or spin–orbit terms, and none is a barrier. Against measurements, r²SCAN+rVV10 overbound atoms on metals by a mean 12% of their bonds (28% for halogens), where RPBE erred by 5%, and its shifts of levels were off by 38%. Both missed our marks. No binding energy was checked on a semiconductor. A rebuilt layer's shift of levels depends on the structure that its search ended in, which all the methods share. In 76 such layers a second search moved it by a mean 22% (0.24 eV) in r²SCAN+rVV10, and by up to 2 eV, with a change of sign. It moved 78 plain overlayers' shifts by a mean 4%, and seven of those by 0.05 to 0.5 eV."], "members": [{"member": "1.0 per nm², or 1/12 for each (1×1) cell of the unreconstructed face", "r²SCAN+rVV10": 0.74, "RPBE": 0.73, "rev-vdW-DF2": 0.71, "HSE06": 0.75}, {"member": "2.0 per nm², or 1/6 for each (1×1) cell of the unreconstructed face", "r²SCAN+rVV10": 1.31, "RPBE": 1.29, "rev-vdW-DF2": 1.27, "HSE06": 1.34}, {"member": "3.1 per nm², or 1/4 for each (1×1) cell of the unreconstructed face", "r²SCAN+rVV10": 0.89, "RPBE": 0.88, "rev-vdW-DF2": 0.85, "HSE06": 0.92}, {"member": "4.1 per nm², or 1/3 for each (1×1) cell of the unreconstructed face", "r²SCAN+rVV10": 1.36, "RPBE": 1.34, "rev-vdW-DF2": 1.3, "HSE06": 1.4}, {"member": "6.1 per nm², or 1/2 for each (1×1) cell of the unreconstructed face", "r²SCAN+rVV10": 1.45, "RPBE": 1.42, "rev-vdW-DF2": 1.38, "HSE06": 1.49}], "agreement": {"margin": 0.03, "all methods": {"on_each_member's_sign": {"agree": 5, "disagree": 0}, "on_each_pair's_order": {"agree": 9, "disagree": 0, "too_close_to_tell": 1}}, "RPBE against r²SCAN+rVV10": {"on_each_member's_sign": {"agree": 5, "disagree": 0}, "on_each_pair's_order": {"agree": 10, "disagree": 0}, "mean_difference": -0.018, "mean_absolute_difference_as_percent_of_the_mean_size": 1.6, "mean_absolute_difference_in_changes_between_members_as_percent_of_their_mean_size": 2.6}, "rev-vdW-DF2 against r²SCAN+rVV10": {"on_each_member's_sign": {"agree": 5, "disagree": 0}, "on_each_pair's_order": {"agree": 9, "disagree": 0, "too_close_to_tell": 1}, "mean_difference": -0.048, "mean_absolute_difference_as_percent_of_the_mean_size": 4.2, "mean_absolute_difference_in_changes_between_members_as_percent_of_their_mean_size": 5.3}, "HSE06 against r²SCAN+rVV10": {"on_each_member's_sign": {"agree": 5, "disagree": 0}, "on_each_pair's_order": {"agree": 10, "disagree": 0}, "mean_difference": 0.03, "mean_absolute_difference_as_percent_of_the_mean_size": 2.6, "mean_absolute_difference_in_changes_between_members_as_percent_of_their_mean_size": 3.7}}}, {"quantity": "the energy to take off SiCl(g), in eV", "methods_and_checks": ["r²SCAN+rVV10. Each value is one local removal from the lowest structure that a search found, with ligands from within 5 Å. What stays behind was only relaxed, so a value is an upper bound, and can jump by several eV between members with the atom that was within reach and how well its hole heals. All the methods share those structures, so their agreement doesn't make such a jump a trend in etching. None has been checked against a measurement. RPBE, rev-vdW-DF2 and HSE06 are single points on the r²SCAN+rVV10 structures and lattice, and of those only rev-vdW-DF2 has dispersion. The cell keeps the untreated lattice, so a modified layer can be strained. Energies have no zero-point, thermal or spin–orbit terms, and none is a barrier."], "members": [{"member": "1.0 per nm², or 1/12 for each (1×1) cell of the unreconstructed face", "note": "Bonds cut: 3 C–Si. It had 1 of its 1 ligand already. With the rest in its lowest known form it would be 8.77 eV in r²SCAN+rVV10.", "r²SCAN+rVV10": 8.9, "RPBE": 7.96, "rev-vdW-DF2": 8.8, "HSE06": 8.83}, {"member": "2.0 per nm², or 1/6 for each (1×1) cell of the unreconstructed face", "note": "Bonds cut: 3 C–Si. It had 1 of its 1 ligand already.", "r²SCAN+rVV10": 8.83, "RPBE": 7.84, "rev-vdW-DF2": 8.73, "HSE06": 8.74}], "agreement": {"margin": 0.03, "all methods": {"on_each_member's_sign": {"agree": 2, "disagree": 0}, "on_each_pair's_order": {"agree": 1, "disagree": 0}}, "RPBE against r²SCAN+rVV10": {"on_each_member's_sign": {"agree": 2, "disagree": 0}, "on_each_pair's_order": {"agree": 1, "disagree": 0}, "mean_difference": -0.965, "mean_absolute_difference_as_percent_of_the_mean_size": 10.9, "mean_absolute_difference_in_changes_between_members_as_percent_of_their_mean_size": 71.4}, "rev-vdW-DF2 against r²SCAN+rVV10": {"on_each_member's_sign": {"agree": 2, "disagree": 0}, "on_each_pair's_order": {"agree": 1, "disagree": 0}, "mean_difference": -0.1, "mean_absolute_difference_as_percent_of_the_mean_size": 1.1, "mean_absolute_difference_in_changes_between_members_as_percent_of_their_mean_size": 0.0}, "HSE06 against r²SCAN+rVV10": {"on_each_member's_sign": {"agree": 2, "disagree": 0}, "on_each_pair's_order": {"agree": 1, "disagree": 0}, "mean_difference": -0.08, "mean_absolute_difference_as_percent_of_the_mean_size": 0.9, "mean_absolute_difference_in_changes_between_members_as_percent_of_their_mean_size": 28.6}}}, {"quantity": "the energy to take off SiCl₃(g), in eV", "methods_and_checks": ["r²SCAN+rVV10. Each value is one local removal from the lowest structure that a search found, with ligands from within 5 Å. What stays behind was only relaxed, so a value is an upper bound, and can jump by several eV between members with the atom that was within reach and how well its hole heals. All the methods share those structures, so their agreement doesn't make such a jump a trend in etching. None has been checked against a measurement. RPBE, rev-vdW-DF2 and HSE06 are single points on the r²SCAN+rVV10 structures and lattice, and of those only rev-vdW-DF2 has dispersion. The cell keeps the untreated lattice, so a modified layer can be strained. Energies have no zero-point, thermal or spin–orbit terms, and none is a barrier."], "members": [{"member": "3.1 per nm², or 1/4 for each (1×1) cell of the unreconstructed face", "note": "Bonds cut: 1 C–Si. It had 3 of its 3 ligands already.", "r²SCAN+rVV10": 3.56, "RPBE": 2.41, "rev-vdW-DF2": 3.55, "HSE06": 3.14}, {"member": "4.1 per nm², or 1/3 for each (1×1) cell of the unreconstructed face", "note": "Bonds cut: 1 C–Si. It had 3 of its 3 ligands already.", "r²SCAN+rVV10": 3.52, "RPBE": 2.29, "rev-vdW-DF2": 3.53, "HSE06": 3.04}, {"member": "6.1 per nm², or 1/2 for each (1×1) cell of the unreconstructed face", "note": "Bonds cut: 1 C–Si. It had 3 of its 3 ligands already.", "r²SCAN+rVV10": 2.97, "RPBE": 1.32, "rev-vdW-DF2": 2.94, "HSE06": 2.33}], "agreement": {"margin": 0.03, "all methods": {"on_each_member's_sign": {"agree": 3, "disagree": 0}, "on_each_pair's_order": {"agree": 2, "disagree": 0, "too_close_to_tell": 1}}, "RPBE against r²SCAN+rVV10": {"on_each_member's_sign": {"agree": 3, "disagree": 0}, "on_each_pair's_order": {"agree": 3, "disagree": 0}, "mean_difference": -1.34, "mean_absolute_difference_as_percent_of_the_mean_size": 40.1, "mean_absolute_difference_in_changes_between_members_as_percent_of_their_mean_size": 84.7}, "rev-vdW-DF2 against r²SCAN+rVV10": {"on_each_member's_sign": {"agree": 3, "disagree": 0}, "on_each_pair's_order": {"agree": 2, "disagree": 0, "too_close_to_tell": 1}, "mean_difference": -0.01, "mean_absolute_difference_as_percent_of_the_mean_size": 0.5, "mean_absolute_difference_in_changes_between_members_as_percent_of_their_mean_size": 6.8}, "HSE06 against r²SCAN+rVV10": {"on_each_member's_sign": {"agree": 3, "disagree": 0}, "on_each_pair's_order": {"agree": 3, "disagree": 0}, "mean_difference": -0.513, "mean_absolute_difference_as_percent_of_the_mean_size": 15.3, "mean_absolute_difference_in_changes_between_members_as_percent_of_their_mean_size": 37.3}}}]}